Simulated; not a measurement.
{"formula": "ZrMn2", "space_group": "P6_3/mmc", "property": "relaxed structure and formation energy", "method": {"name": "r²SCAN", "program": "dft", "known_error": "On magnetic metals in our tests, it missed measured formation enthalpies by 0.08 eV per atom and volumes by 2% on average."}, "notes": ["The hull is built from a list of measured and predicted phases of these elements, in the same method. Most of those were relaxed by a learned potential and then loosely by DFT, which in a few left the potential's cell as it was.", "In our tests the cohesive energies of 22 transition metals missed by 0.4 eV per atom on average, and a compound carries its elements' errors in proportion.", "The states at the Fermi level are averaged over about 0.1 eV.", "A label such as Mn1 counts that element's sites, in the structure's order.", "The formation energy is relative to ω-Zr (lower in r²SCAN than its usual form) and antiferromagnetic δ-Mn (lower in r²SCAN than its usual form).", "The relaxed crystal is itself among the listed phases, one from the Materials Project.", "A non-collinear magnetic order, of which none was calculated, may be lower.", "r²SCAN can give a metal moments that are too large, or that the real one lacks, and can choose the wrong order.", "r²SCAN's large moments on Mn made several metals' volumes over 5% too large in our tests."], "caution": "Some of these results are doubtful; see the notes after them.", "values": {"formation_energy_eV_per_atom": -0.171, "energy_above_hull_meV_per_atom": 0, "cohesive_energy_eV_per_atom": 4.22, "band_gap_eV": 0.0, "states_at_fermi_level_per_eV_per_atom": 0.49, "unenhanced_sommerfeld_coefficient_mJ_per_K2_per_mol_of_atoms": 1.16, "density_g_per_cm3": 6.7, "volume_Å3_per_atom": 16.62, "magnetic_order": "antiferromagnetic", "kind_of_order_is_decided_in_this_method": true, "net_moment_μB_per_formula_unit": 0.0, "dimensions_of_bonding": 3, "is_polar": false, "nearest_neighbours_Å": {"Mn–Mn": 2.56, "Zr–Mn": 3.03}, "neighbours": {"Zr": "12 Mn (6 at 3.03, 3 at 3.06 and 3 at 3.08 Å) and 4 Zr (1 at 3.04 and 3 at 3.24 Å)", "Mn1": "6 Mn at 2.61 Å and 6 Zr at 3.08 Å [icosahedron]", "Mn2": "6 Mn (2 at 2.56, 2 at 2.61 and 2 at 2.68 Å) and 6 Zr (4 at 3.03 and 2 at 3.06 Å) [icosahedron]"}, "lowest_mixture_of_other_formulas": [{"formula": "ZrMn3", "space_group": "P1", "share_of_atoms": 0.667, "formation_energy_eV_per_atom": -0.083, "structure_is_from": "the Materials Project"}, {"formula": "ZrMn", "space_group": "I-4m2", "share_of_atoms": 0.333, "formation_energy_eV_per_atom": -0.104, "structure_is_by_analogy": true}], "energy_above_that_mixture_meV_per_atom": -81}, "measured": ["The measured enthalpy of formation is −0.256 ± 0.028 eV per atom, by direct synthesis calorimetry, taken here to be of the form with space group P6_3/mmc (Meschel et al., Calphad, 2009).", "The measured bulk modulus is 150 GPa, by high-pressure x-ray diffraction (Rotter et al., Physical Review B, 2006).", "The measured melting point is 1765 K, by differential thermal analysis (Kuprava et al., Calphad, 2020).", "A measured enthalpy of formation is usually for about 298 K, and from the elements in their standard states. It includes zero-point motion and the heat that the compound and its elements take up from 0 K, which a calculated formation energy leaves out.", "Measured: formation enthalpy -0.2301 eV/atom (high-temperature drop calorimetry).", "Measured: formation enthalpy -66.6 kJ/mol (high-temperature drop calorimetry).", "Measured: formation enthalpy -74.1 kJ/mol (powder, high-temperature direct synthesis calorimetry)."], "structure": {"cell": {"a": 5.241, "c": 8.384}, "sites": [["Zr", "4f", "1/3", "2/3", 0.069], ["Mn", "2a", 0, 0, 0], ["Mn", "6h", 0.8294, 0.6588, 0.25]], "relaxed_in": "r²SCAN", "before_relaxation": {"source": "a calculated one from the Materials Project", "space_group": "P6_3/mmc", "cell": {"a": 5.258, "c": 8.609}, "sites": [["Zr", "4f", "1/3", "2/3", 0.0615], ["Mn", "2a", 0, 0, 0], ["Mn", "6h", 0.8336, 0.6672, 0.25]]}}, "notes_on_the_results": {"notes": ["DFT reaches this structure both by itself and after a learned potential has taken the relaxation's first steps. No distortion of lower symmetry was looked for, except any that an order of spins or orbitals brings, so the crystal may be unstable against one.", "Another structure of this formula, one from the Materials Project in space group Ama2, lies 28 meV per atom above the crystal.", "In its magnetic order, a distortion strains the crystal by up to 1.3% and shifts atoms by up to 0.08 Å, which is averaged out in the structure that is given."]}, "run_times": {"relaxation_and_ground_state": ["r²SCAN single point, 35 runs (12 atoms): from 7 s (245 k-points, light settings) to 3.0 min (196 k-points, spin-polarised, light settings) on 4 vCPUs, summing to 47 min.", "r²SCAN single point, 43 runs (spin-polarised): from 8 s (12 atoms, 245 k-points, light settings) to 5.7 min (24 atoms, 120 k-points, light settings) on 16 vCPUs, summing to 39 min.", "r²SCAN relaxation, 14 runs (spin-polarised): from 14 s (12 atoms, 100 k-points, 2 steps) to 9.6 min (12 atoms, 320 k-points, 10 steps) on 16 vCPUs (AMD EPYC), summing to 33 min.", "r²SCAN single point with band energies (24 atoms, 224 k-points, bands at 135 k-points, spin-polarised): 2.5 min on 16 vCPUs (AMD EPYC).", "Together these used 23 vCPU-hours."]}}